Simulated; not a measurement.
{"formula": "LaSc3(BO3)4", "space_group": "C2/c", "property": "surface energy and band edges", "of": {"face": "(1 1 -1)", "termination": "3 O, with ScO at 0.55 Å beneath it as cut"}, "method": {"name": "r²SCAN on a slab, with HSE06 for the band edges that are marked so", "program": "dft", "known_error": "In our tests on ten faces, ionisation energies were on average 0.4 eV off in HSE06 and 0.8 in r²SCAN, and up to 1.1 and 1.7 too low (MgO), and seven faces' affinities 0.3 and 0.4 eV off on average, and up to 0.9 and 1.2; the surface energy is untested."}, "notes": ["The band edges are the crystal's own, and leave out the face's states in the gap.", "The cut breaks 7.9 Sc–O (2.08 to 2.13 Å) and 2.6 La–O (2.46 Å) bonds per nm², for the two new faces together.", "The slab is bare and stoichiometric. A learned potential (PET-OMat) chose its cut and starting positions, from which r²SCAN relaxed it, with its middle held. A reconstruction may have been missed.", "The remaining notes are on the crystal's structure and ground state.", "The gap in r²SCAN is typically 20 to 30% too narrow, by our tests."], "structure": {"cell": {"a": 7.732, "b": 9.886, "c": 12.071, "beta": 105.33}, "sites": [["La", "4e", 0, 0.0372, 0.25], ["Sc", "4e", 0, 0.575, 0.25], ["Sc", "8f", 0.0487, 0.2509, 0.5258], ["B", "8f", 0.2014, 0.3056, 0.2258], ["B", "8f", 0.246, 0.025, 0.0002], ["O", "8f", 0.0684, 0.24, 0.1468], ["O", "8f", 0.0994, 0.0922, 0.9334], ["O", "8f", 0.11, 0.4062, 0.9313], ["O", "8f", 0.1634, 0.2716, 0.7061], ["O", "8f", 0.2025, 0.4428, 0.2417], ["O", "8f", 0.245, 0.1145, 0.4934]], "relaxed_in": "r²SCAN", "starting_structure": "a measured one from the Crystallography Open Database", "slab": {"atoms": 120, "thickness_A": 17.5, "surface_cell": {"a": 6.28, "b": 12.5, "gamma": 77.1}}}, "values": {"surface_energy_J_per_m2": 0.89, "ionisation_energy_eV": 6.95, "electron_affinity_eV": 1.96, "ionisation_energy_hse06_eV": 7.76, "electron_affinity_hse06_eV": 1.33, "gap_at_face_eV": 4.39, "filled_surface_states_above_valence_top_eV": 0.48, "empty_surface_states_below_conduction_bottom_eV": 0.11, "tensile_surface_stress_averaged_over_directions_N_per_m": 1.3, "outer_atoms_move_out_from_slab_middle_A": {"O": {"least": -0.15, "greatest": 0.0}}}, "ground_state": {"method": "r²SCAN", "program": "dft", "energy_above_hull_meV_per_atom": 0, "magnetic_order": "none"}, "notes_on_the_results": {"notes": ["Another cut of this face gives 0.88 J/m²."]}, "run_times": {"this_property": ["The learned potential PET-OMat, first guess at the structure, which DFT may not use (40 atoms): 9 s on 4 vCPUs (Intel Xeon).", "The learned potential PET-OMat, screening and relaxations of candidate slabs, 4 runs: from 8 s (at most 128 atoms) to 18 min (at most 128 atoms, 13 faces) on 16 vCPUs (AMD EPYC), summing to 27 min.", "r²SCAN relaxation in a fixed cell, 8 runs (cell with vacuum): from 22 s (40 atoms, 9 k-points, 6 steps) to 1.7 min (240 atoms, 2 k-points, 8 steps) on 16 vCPUs (AMD EPYC), summing to 7.3 min.", "r²SCAN single point, 15 runs: from 12 s (80 atoms, 2 k-points, cell with vacuum) to 2.5 min (240 atoms, 6 k-points, cell with vacuum) on 16 vCPUs (AMD EPYC), summing to 9.7 min.", "r²SCAN single point (40 atoms, 4 k-points, cell with vacuum): 17 s on 4 vCPUs (AMD EPYC).", "r²SCAN single point with band energies, 4 runs (cell with vacuum): from 64 s (80 atoms, 16 k-points, bands at 20 k-points) to 5.9 min (240 atoms, 6 k-points, bands at 12 k-points) on 16 vCPUs (AMD EPYC), summing to 11 min.", "r²SCAN single point with band energies, 2 runs (40 atoms, bands at 1 k-point): 13 s (12 k-points) and 14 s (18 k-points) on 4 vCPUs (AMD EPYC).", "HSE06 single point with band energies (40 atoms, 12 k-points, bands at 1 k-point): 19 s on 16 vCPUs (AMD EPYC).", "HSE06 single point, 4 runs (cell with vacuum): from 24 s (40 atoms, 4 k-points) to 3.9 min (160 atoms, 2 k-points) on 16 vCPUs (AMD EPYC), summing to 5.8 min.", "Together these used 16 vCPU-hours.", "These runs were for 4 cuts of its faces together."]}}